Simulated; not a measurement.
{"formula": "CsMnGaF6", "space_group": "Imma", "property": "magnetic ground state among collinear orders", "method": {"name": "r²SCAN+U (U = 1.7 eV on Mn)", "program": "dft", "known_error": "On oxides and halides with a U in our tests, it told rightly whether a magnet has a net moment or is an antiferromagnet in 158 of 184, missed measured ordered moments by 0.3 μB on average, and gave an order to 10 of 11 that really have none. Its competing phases and elements may have used any of our builds. Put on one zero, their energies agreed within 0.13 meV per atom in nine of ten, but about one magnetic run in fifty ended in another state."}, "notes": ["The moments are spins alone, and a site's is that within a sphere whose radius is about 0.4 of its atom's shortest bond.", "In our tests on five chlorides and bromides, the gap in r²SCAN with a U was up to 1.5 eV too narrow. We have tested no fluoride, whose gap may be several eV too narrow."], "caution": "Some of these results are doubtful; see the notes after them.", "structure": {"cell": {"a": 7.428, "b": 7.467, "c": 10.44}, "sites": [["Cs", "4e", 0, 0.25, 0.6196], ["Mn", "4a", 0, 0, 0], ["Ga", "4c", 0.25, 0.25, 0.25], ["F", "4e", 0, 0.25, 0.2966], ["F", "4e", 0, 0.25, 0.9143], ["F", "16j", 0.214, 0.0715, 0.1266]], "relaxed_in": "r²SCAN+U (U = 1.7 eV on Mn)", "starting_structure": "a calculated one from the Alexandria database"}, "values": {"magnetic_order": "antiferromagnetic", "kind_of_order_is_decided_in_this_method": true, "net_moment_μB_per_formula_unit": 0.0, "site_moments_μB": {"Mn": [4.22, -4.22]}, "list_of_orders": [{"order": "the ground state's order (spins opposed in all of the Mn–Mn pairs at 3.73 Å, all at 6.41 Å and none at 7.42 Å)", "energy_meV_per_magnetic_atom": -7.6}, {"order": "spins opposed in all of the Mn–Mn pairs at 3.73 Å, half at 6.41 Å and 3/5 at 7.42 Å", "energy_meV_per_magnetic_atom": -7.5}, {"order": "spins opposed in all of the Mn–Mn pairs at 3.73 Å, none at 6.41 Å and 4/5 at 7.42 Å", "energy_meV_per_magnetic_atom": -7.3}, {"order": "spins opposed in half of the Mn–Mn pairs at 3.73 Å, half at 6.41 Å and 3/5 at 7.42 Å", "energy_meV_per_magnetic_atom": -3.8}, {"order": "parallel spins", "energy_meV_per_magnetic_atom": 0}]}, "ground_state": {"method": "r²SCAN+U", "program": "dft", "energy_above_hull_meV_per_atom": 7}, "notes_on_the_results": {"notes": ["By their coarse meshes of k-points, the list's energies can be several meV off.", "The crystal lies 7 meV per atom above another structure of this formula, one built by analogy with a form of CsAgGaF₆, in space group Pnma.", "Spins are opposed in all of the Mn–Mn pairs at 3.73 Å. The spins form alternating (011) layers, 3.0 Å apart.", "This is the lowest state found from nine collinear starts. The list's distances and energies, per Mn, are from rougher runs with fewer k-points, on the structure relaxed from parallel spins. With the full k-points, and relaxed only where that promised a gain, this state lies 7.6 meV per Mn below parallel spins. Relaxing this order promised next to no gain, so its structure is the one to which the parallel start relaxed. The list leaves out further states, from −3.8 up."]}}